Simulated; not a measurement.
{"series": "Al0.67Sc0.33N with 8 B on cation sites, in a cell of 48 formula units, as a film", "what_changes": "the strain", "about": "These values are gathered from the members' own records, and the series may have further members that aren't given here. A pair of members is compared in the methods that have both. The methods disagree on it if two put it in opposite orders, each by more than any stated margin, and it's otherwise too close to tell if one is within that margin. Signs are counted likewise. A percentage is null where the mean size is within the margin. Agreement between methods doesn't show that they're right.", "quantities": [{"quantity": "the wurtzite phase's gap, in eV", "methods_and_checks": ["DFT, from structures that the learned potential PET-MAD proposed. Each semilocal functional has its own relaxations, and any other method is a single point on those of r²SCAN+rVV10. A film is a bulk cell, strained from its own composition's stress-free wurtzite phase. The gap counts a defect's level. The nearest checks against measurements follow. The HSE06 gap, against AlScN, AlBN, AlYN and ZnMgO films: 12% off on 13 values (mark 10%); the changes are 39% off; 7 of 8 go the right way. This missed our marks."], "members": [{"member": "-3%", "r²SCAN+rVV10": 2.61, "r²SCAN": 2.61, "PBEsol": 2.26, "LDA": 2.23, "HSE06": 3.45}, {"member": "-2%", "r²SCAN+rVV10": 2.53, "r²SCAN": 2.51, "PBEsol": 2.27, "LDA": 2.25, "HSE06": 3.38}, {"member": "-1%", "r²SCAN+rVV10": 2.52, "r²SCAN": 2.5, "PBEsol": 2.21, "LDA": 2.2, "HSE06": 3.38}, {"member": "0%", "r²SCAN+rVV10": 2.53, "r²SCAN": 2.51, "PBEsol": 2.22, "LDA": 2.2, "HSE06": 3.39}, {"member": "1%", "r²SCAN+rVV10": 2.35, "r²SCAN": 2.32, "PBEsol": 2.04, "LDA": 2.01, "HSE06": 3.2}, {"member": "2%", "r²SCAN+rVV10": 2.34, "r²SCAN": 2.33, "PBEsol": 1.98, "LDA": 1.92, "HSE06": 3.19}, {"member": "3%", "r²SCAN+rVV10": 2.28, "r²SCAN": 2.29, "PBEsol": 1.89, "LDA": 1.83, "HSE06": 3.14}], "agreement": {"margin": 0.03, "all methods": {"on_each_member's_sign": {"agree": 7, "disagree": 0}, "on_each_pair's_order": {"agree": 13, "disagree": 0, "too_close_to_tell": 8}}, "r²SCAN against r²SCAN+rVV10": {"on_each_member's_sign": {"agree": 7, "disagree": 0}, "on_each_pair's_order": {"agree": 16, "disagree": 0, "too_close_to_tell": 5}, "mean_difference": -0.0129, "mean_absolute_difference_as_percent_of_the_mean_size": 0.6, "mean_absolute_difference_in_changes_between_members_as_percent_of_their_mean_size": 11.0}, "PBEsol against r²SCAN+rVV10": {"on_each_member's_sign": {"agree": 7, "disagree": 0}, "on_each_pair's_order": {"agree": 16, "disagree": 0, "too_close_to_tell": 5}, "mean_difference": -0.327, "mean_absolute_difference_as_percent_of_the_mean_size": 13.3, "mean_absolute_difference_in_changes_between_members_as_percent_of_their_mean_size": 34.2}, "LDA against r²SCAN+rVV10": {"on_each_member's_sign": {"agree": 7, "disagree": 0}, "on_each_pair's_order": {"agree": 14, "disagree": 0, "too_close_to_tell": 7}, "mean_difference": -0.36, "mean_absolute_difference_as_percent_of_the_mean_size": 14.7, "mean_absolute_difference_in_changes_between_members_as_percent_of_their_mean_size": 49.0}, "HSE06 against r²SCAN+rVV10": {"on_each_member's_sign": {"agree": 7, "disagree": 0}, "on_each_pair's_order": {"agree": 17, "disagree": 0, "too_close_to_tell": 4}, "mean_difference": 0.853, "mean_absolute_difference_as_percent_of_the_mean_size": 34.8, "mean_absolute_difference_in_changes_between_members_as_percent_of_their_mean_size": 5.8}}}, {"quantity": "the barrier to uniform reversal by the layered hexagonal structure, in meV per formula unit", "methods_and_checks": ["DFT, from structures that the learned potential PET-MAD proposed. Each semilocal functional has its own relaxations, and any other method is a single point on those of r²SCAN+rVV10. A film is a bulk cell, strained from its own composition's stress-free wurtzite phase. A barrier is its top over the starting state, so it leaves out the larger climb from any lower structure on the way. Barriers have no measured values. The nearest checks against measurements follow, for r²SCAN+rVV10. The steepest slope of a uniform reversal's energy against its polarisation, in stress-free cells, against alloy films' coercive fields: 4.0 times as large on 9 values (mark 50%). This missed our marks. In clamped AlScN it's 6 times. Films switch by nuclei and moving walls. That slope's relative changes, against those of coercive fields: the changes are 39% off; 12 of 14 go the right way. This met our marks."], "members": [{"member": "-3%", "r²SCAN+rVV10": 291.3, "r²SCAN": 290.9, "PBEsol": 270.5, "LDA": 275.7, "HSE06": 290.3}, {"member": "-2%", "r²SCAN+rVV10": 291.6, "r²SCAN": 295.6, "PBEsol": 264.6, "LDA": 266.3, "HSE06": 293.2}, {"member": "-1%", "r²SCAN+rVV10": 262.6, "r²SCAN": 267.2, "PBEsol": 233.6, "LDA": 233.9, "HSE06": 265.3}, {"member": "0%", "r²SCAN+rVV10": 230.0, "r²SCAN": 235.4, "PBEsol": 200.9, "LDA": 200.3, "HSE06": 233.2}, {"member": "1%", "r²SCAN+rVV10": 220.9, "r²SCAN": 229.1, "PBEsol": 181.5, "LDA": 178.7, "HSE06": 227.2}, {"member": "2%", "r²SCAN+rVV10": 210.5, "r²SCAN": 215.7, "PBEsol": 187.2, "LDA": 186.2, "HSE06": 215.0}, {"member": "3%", "note": "No value, as the reversed state had 5 of its 24 columns turn back."}], "agreement": {"margin": 2.0, "all methods": {"on_each_member's_sign": {"agree": 6, "disagree": 0}, "on_each_pair's_order": {"agree": 13, "disagree": 2}}, "r²SCAN against r²SCAN+rVV10": {"on_each_member's_sign": {"agree": 6, "disagree": 0}, "on_each_pair's_order": {"agree": 14, "disagree": 0, "too_close_to_tell": 1}, "mean_difference": 4.5, "mean_absolute_difference_as_percent_of_the_mean_size": 1.8, "mean_absolute_difference_in_changes_between_members_as_percent_of_their_mean_size": 7.4}, "PBEsol against r²SCAN+rVV10": {"on_each_member's_sign": {"agree": 6, "disagree": 0}, "on_each_pair's_order": {"agree": 13, "disagree": 1, "too_close_to_tell": 1}, "mean_difference": -28.1, "mean_absolute_difference_as_percent_of_the_mean_size": 11.2, "mean_absolute_difference_in_changes_between_members_as_percent_of_their_mean_size": 17.3}, "LDA against r²SCAN+rVV10": {"on_each_member's_sign": {"agree": 6, "disagree": 0}, "on_each_pair's_order": {"agree": 13, "disagree": 1, "too_close_to_tell": 1}, "mean_difference": -27.6, "mean_absolute_difference_as_percent_of_the_mean_size": 11.0, "mean_absolute_difference_in_changes_between_members_as_percent_of_their_mean_size": 23.5}, "HSE06 against r²SCAN+rVV10": {"on_each_member's_sign": {"agree": 6, "disagree": 0}, "on_each_pair's_order": {"agree": 14, "disagree": 0, "too_close_to_tell": 1}, "mean_difference": 2.88, "mean_absolute_difference_as_percent_of_the_mean_size": 1.3, "mean_absolute_difference_in_changes_between_members_as_percent_of_their_mean_size": 7.0}}}, {"quantity": "the barrier on the lowest free path found, in meV per formula unit", "methods_and_checks": ["DFT, from structures that the learned potential PET-MAD proposed. Each semilocal functional has its own relaxations, and any other method is a single point on those of r²SCAN+rVV10. A film is a bulk cell, strained from its own composition's stress-free wurtzite phase. A barrier is its top over the starting state, so it leaves out the larger climb from any lower structure on the way. On a free path the rows of atoms needn't reverse in step, so its barrier depends on the cell's size. The main method is r²SCAN+rVV10. The other methods have only the saddle that is highest in the main one. Barriers have no measured values. The nearest checks against measurements follow, for r²SCAN+rVV10. The steepest slope of a uniform reversal's energy against its polarisation, in stress-free cells, against alloy films' coercive fields: 4.0 times as large on 9 values (mark 50%). This missed our marks. In clamped AlScN it's 6 times. Films switch by nuclei and moving walls. That slope's relative changes, against those of coercive fields: the changes are 39% off; 12 of 14 go the right way. This met our marks."], "members": [{"member": "-3%", "note": "Its own record lists a doubt. In PET-MAD the free path passes through a structure 35 meV per formula unit below both polar states. The barrier that is given counts from the start, and the climb out of that structure is larger.", "r²SCAN+rVV10": 22.6, "r²SCAN": 18.0, "PBEsol": 23.2, "LDA": 26.7, "HSE06": 16.8}, {"member": "-2%", "r²SCAN+rVV10": 55.8, "r²SCAN": 56.3, "PBEsol": 52.9, "LDA": 53.2, "HSE06": 57.8}, {"member": "-1%", "note": "Its own record lists a doubt. In PBEsol and LDA no saddle was found near the free path's top, so it has no value there.", "r²SCAN+rVV10": 48.4, "r²SCAN": 48.2, "HSE06": 50.8}, {"member": "0%", "r²SCAN+rVV10": 65.3, "r²SCAN": 59.9, "PBEsol": 53.3, "LDA": 58.3, "HSE06": 62.7}, {"member": "1%", "note": "Its own record lists a doubt. The structure found as the free path's top lies no higher than an end of its path in PBEsol (47.1 meV per formula unit) and LDA (45.0 meV per formula unit), so it's no top there, and isn't given as a barrier.", "r²SCAN+rVV10": 75.0, "r²SCAN": 75.7, "HSE06": 78.1}, {"member": "2%", "r²SCAN+rVV10": 63.5, "r²SCAN": 62.1, "PBEsol": 53.9, "LDA": 56.3, "HSE06": 61.7}, {"member": "3%", "note": "No value, for a reason that its own record gives."}], "agreement": {"margin": 2.0, "all methods": {"on_each_member's_sign": {"agree": 6, "disagree": 0}, "on_each_pair's_order": {"agree": 12, "disagree": 0, "too_close_to_tell": 3}}, "r²SCAN against r²SCAN+rVV10": {"on_each_member's_sign": {"agree": 6, "disagree": 0}, "on_each_pair's_order": {"agree": 14, "disagree": 0, "too_close_to_tell": 1}, "mean_difference": -1.73, "mean_absolute_difference_as_percent_of_the_mean_size": 3.9, "mean_absolute_difference_in_changes_between_members_as_percent_of_their_mean_size": 14.7}, "HSE06 against r²SCAN+rVV10": {"on_each_member's_sign": {"agree": 6, "disagree": 0}, "on_each_pair's_order": {"agree": 14, "disagree": 0, "too_close_to_tell": 1}, "mean_difference": -0.45, "mean_absolute_difference_as_percent_of_the_mean_size": 5.4, "mean_absolute_difference_in_changes_between_members_as_percent_of_their_mean_size": 19.8}, "PBEsol against r²SCAN+rVV10": {"on_each_member's_sign": {"agree": 4, "disagree": 0}, "on_each_pair's_order": {"agree": 3, "disagree": 0, "too_close_to_tell": 3}, "mean_difference": -5.98, "mean_absolute_difference_as_percent_of_the_mean_size": 12.1, "mean_absolute_difference_in_changes_between_members_as_percent_of_their_mean_size": 32.8}, "LDA against r²SCAN+rVV10": {"on_each_member's_sign": {"agree": 4, "disagree": 0}, "on_each_pair's_order": {"agree": 5, "disagree": 0, "too_close_to_tell": 1}, "mean_difference": -3.17, "mean_absolute_difference_as_percent_of_the_mean_size": 10.1, "mean_absolute_difference_in_changes_between_members_as_percent_of_their_mean_size": 28.2}}}, {"quantity": "the polarisation that reverses by the layered hexagonal structure, in μC/cm²", "methods_and_checks": ["DFT, from structures that the learned potential PET-MAD proposed. Each semilocal functional has its own relaxations, and any other method is a single point on those of r²SCAN+rVV10. A film is a bulk cell, strained from its own composition's stress-free wurtzite phase. The nearest checks against measurements follow, for r²SCAN+rVV10. The polarisation, against the remanent one of AlScN, AlBN, AlYN, AlGdN, GaScN and ZnMgO films: 7% off on 15 values (mark 10%); the changes are 37% off; 6 of 6 go the right way. This met our marks."], "members": [{"member": "-3%", "r²SCAN+rVV10": 119.0, "r²SCAN": 119.2, "PBEsol": 117.8, "LDA": 119.1}, {"member": "-2%", "r²SCAN+rVV10": 113.2, "r²SCAN": 113.5, "PBEsol": 111.4, "LDA": 112.3}, {"member": "-1%", "r²SCAN+rVV10": 108.2, "r²SCAN": 108.8, "PBEsol": 105.7, "LDA": 106.3}, {"member": "0%", "r²SCAN+rVV10": 102.1, "r²SCAN": 103.0, "PBEsol": 99.0, "LDA": 99.0}, {"member": "1%", "r²SCAN+rVV10": 94.1, "r²SCAN": 95.3, "PBEsol": 91.3, "LDA": 90.4}, {"member": "2%", "r²SCAN+rVV10": 88.3, "r²SCAN": 89.8, "PBEsol": 84.4, "LDA": 84.0}, {"member": "3%", "note": "No value, as the reversed state had 5 of its 24 columns turn back."}], "agreement": {"margin": 0.3, "all methods": {"on_each_member's_sign": {"agree": 6, "disagree": 0}, "on_each_pair's_order": {"agree": 15, "disagree": 0}}, "r²SCAN against r²SCAN+rVV10": {"on_each_member's_sign": {"agree": 6, "disagree": 0}, "on_each_pair's_order": {"agree": 15, "disagree": 0}, "mean_difference": 0.783, "mean_absolute_difference_as_percent_of_the_mean_size": 0.8, "mean_absolute_difference_in_changes_between_members_as_percent_of_their_mean_size": 4.4}, "PBEsol against r²SCAN+rVV10": {"on_each_member's_sign": {"agree": 6, "disagree": 0}, "on_each_pair's_order": {"agree": 15, "disagree": 0}, "mean_difference": -2.55, "mean_absolute_difference_as_percent_of_the_mean_size": 2.4, "mean_absolute_difference_in_changes_between_members_as_percent_of_their_mean_size": 8.2}, "LDA against r²SCAN+rVV10": {"on_each_member's_sign": {"agree": 6, "disagree": 0}, "on_each_pair's_order": {"agree": 15, "disagree": 0}, "mean_difference": -2.3, "mean_absolute_difference_as_percent_of_the_mean_size": 2.2, "mean_absolute_difference_in_changes_between_members_as_percent_of_their_mean_size": 14.6}}}]}